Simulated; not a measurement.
{"formula": "EuOI", "space_group": "P4/nmm", "property": "dilute substitutional solute", "of": {"solute": "Sn"}, "method": {"name": "r²SCAN+rVV10 supercell, relaxed in a fixed cell and corrected for its strain", "program": "dft", "known_error": "In pure non-magnetic metals, plain r²SCAN missed 22 measured heats of solution by 0.13 eV on average and up to 0.5, 32 changes of volume by 0.6 Å³ and up to 3.8, with transition metals' the worst, and 18 bindings with a vacancy by 0.07 eV and up to 0.2, and all three heats at saturation were 0.3 to 0.7 eV too high; no compound was checked; no magnet was checked in this functional."}, "notes": ["One atom of Sn took the place of one of Eu or I or O in a ferromagnetic supercell of 48 atoms that repeats every 11.3 Å, and the atoms were relaxed in the fixed cell. Each of three unlike sites was calculated.", "The values leave out spin–orbit coupling.", "The remaining notes are on the crystal's structure and ground state.", "r²SCAN can make the volume of a compound of divalent Eu 5% too small. It also binds trivalent Eu too weakly, by about 0.6 eV for each Eu atom beyond its usual error, in our test against measurement."], "caution": "Some of these results are doubtful; see the notes after them.", "structure": {"origin_choice": 2, "cell": {"a": 3.98, "c": 9.267}, "sites": [["Eu", "2c", 0.25, 0.25, 0.1236], ["O", "2a", 0.75, 0.25, 0], ["I", "2c", 0.25, 0.25, 0.6694]], "relaxed_in": "r²SCAN+rVV10", "starting_structure": "a measured one from the Crystallography Open Database"}, "values": {"heat_of_solution_from_its_element_eV": null, "heat_of_solution_at_saturation_eV": null, "change_of_volume_Å3_per_solute_atom": null}, "ground_state": {"method": "r²SCAN+rVV10", "program": "dft", "energy_above_hull_meV_per_atom": 0, "magnetic_order": "ferromagnetic"}, "notes_on_the_results": {"notes": ["With the Sn on I, a check fails. It seems to shift the Fermi level of so small a supercell, which can make its energy far too high. So the numbers below are only as calculated, and none counts as a value.", "Its heat of solution on Eu is −1.54 eV, counted from grey Sn (space group Fd-3m), so dissolving it gives off heat. By these energies the host can't form from its gas at 1000 K and 1 bar, so that is in the growth that needs the least of it, with a chemical potential, counted from the element at 0 K, of −5.30 eV for Eu, in equilibrium with solid Eu₂O₂I from our own calculations and solid Eu₂O₃. The heat would be −1.29 eV on I and 0.35 eV on O. So those differences needn't be site preferences. The Sn prefers the site of Eu to that of I by 0.25 eV where the host is grown poorest in Eu or I, and the site of I to that of Eu by 0.48 eV where it is poorest in O. At saturation the heat on I is −0.25 eV, with chemical potentials, counted from the elements at 0 K, of −1.04 eV for Sn and −0.50 eV for I, in equilibrium with solid Eu₂O₂I from our own calculations, solid EuI₂ from the Materials Project and solid Eu₂Sn₂O₇ from the Materials Project. That heat depends on how stable solid Eu₂O₂I really is, for which only a predicted structure was used. With little or no cost even then, it may dissolve far beyond the dilute limit, or form a compound that isn't listed. r²SCAN+rVV10 puts grey tin about 0.1 eV too low beside the metal, which raises a heat that is counted from it.", "With the Sn on Eu, relaxing moves the nearest atoms: 4 O by 0.06 Å inwards. The Sn ends 0.38 Å off the site, and as nearest neighbours has 4 O at 2.07 Å. By the cell's stress and the host's bulk modulus, each atom of Sn would swell the crystal by 1.6 Å³, or 7% of a mean atom's volume. The Sn has next to no moment. It changes the crystal's net moment by −5.05 μB.", "With the Sn on O, a check fails. It seems to shift the Fermi level of so small a supercell, which can make its energy far too high. That bears only on a much dearer site's figure.", "No site between the atoms was calculated. Each cell was relaxed again after the Sn had been pushed 0.3 Å off its place, so that no symmetry could hold it. That lowered the cell's energy by 0.17 eV for the lone Sn on Eu and 1.59 eV for the lone Sn on O, and the results above are for those forms. A lower form may still have been missed. Zero-point motion and the entropy of vibrations are left out.", "The remaining notes are on the crystal's structure and ground state.", "Its Eu has a moment of about 6 μB, which marks it as trivalent, or nearly so. The real trivalent ion has no moment in its ground state, since its orbital moment, which is left out here, cancels its spin. r²SCAN+rVV10 also puts its one empty majority-spin 4f level at or just above the Fermi level, which closes any real gap or makes it far too narrow.", "r²SCAN puts europium's filled 4f states too high, which often closes a gap, and then makes its magnetic order unreliable. In that functional the crystal's electrons nearly fill whole bands, so the real one may well be a semiconductor.", "Spin–orbit coupling takes the ground state's density of states at the Fermi level from 0.68 to 0.99 per eV per atom. So large a change may come from a sharp peak, and is then unreliable.", "r²SCAN+rVV10 can choose the wrong magnetic order in a metal."]}, "run_times": {"this_property": ["Choice of a supercell: 2 s on 16 vCPUs (AMD EPYC).", "r²SCAN+rVV10 single point, 8 runs (spin-polarised): from 13 s (6 atoms, 1,000 k-points) to 15 min (48 atoms, 5×5×5 k-mesh) on 16 vCPUs (Intel Xeon), summing to 36 min.", "r²SCAN+rVV10 single point (48 atoms, 5×5×5 k-mesh, spin-polarised): 19 min on 32 vCPUs (Intel Xeon).", "r²SCAN+rVV10 relaxation in a fixed cell, 11 runs (48 atoms, 16 k-points, spin-polarised): from 65 s (4 steps) to 8.9 min (10 steps) on 16 vCPUs (Intel Xeon), summing to 42 min.", "Together these used 31 vCPU-hours.", "Its runs, timed or not, include those on the perfect crystal, but not any shared ones behind its elements' energies and its competing phases."]}}